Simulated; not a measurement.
{"formula": "Ra2AcBiO6", "space_group": "R-3", "property": "spin–orbit splittings at the band edges", "method": {"name": "r²SCAN with spin–orbit coupling", "program": "dft", "known_error": "In our tests on 11 semiconductors with no atom heavier than tellurium, r²SCAN's split-off energies were typically 5% under the measured ones (in Carrier and Wei, arXiv:cond-mat/0403409), while its gaps are usually too narrow, and its spin splittings have had only one test against measurement (Sakano et al., arXiv:1205.3005)."}, "notes": ["The bands, and so the gap, were made self-consistent with spin–orbit coupling, with no atom moved.", "The crystal has an inversion, which with time reversal keeps every level twofold, so no band's spins are split.", "Coordinates of k are in the reciprocal axes of the conventional cell.", "The remaining notes are on the crystal's structure and ground state.", "Nearly all the compounds of Ra from which the hull is built are copies of like elements' compounds, so a missing competing phase is likelier than usual.", "The gap in r²SCAN is typically 20 to 30% too narrow, by our tests.", "With spin–orbit coupling a gap in r²SCAN is usually too narrow, so it needn't be nearer the real one than the gap without."], "structure": {"cell": {"a": 6.404, "c": 15.426}, "sites": [["Ra", "6c", 0, 0, 0.2475], ["Bi", "3a", 0, 0, 0], ["Ac", "3b", 0, 0, 0.5], ["O", "18f", 0.0275, 0.4583, 0.7456]], "relaxed_in": "r²SCAN", "starting_structure": "a guess, made by putting other elements into another crystal's structure, with its cell estimated from like compounds, by learned potentials and a fit to DFT's volumes"}, "values": {"r²SCAN_gap_without_the_coupling_eV": 2.61, "r²SCAN_gap_with_the_coupling_eV": 2.37, "valence_top_at": "zone-boundary point k = (0, 0, 1.5)", "conduction_bottom_at": "Γ", "valence_spin_splitting_meV": 0, "valence_spin_splitting_coefficient_α_eV_Å": 0, "conduction_spin_splitting_meV": 0, "conduction_spin_splitting_coefficient_α_eV_Å": 0}, "ground_state": {"method": "r²SCAN", "program": "dft", "energy_above_hull_meV_per_atom": 0, "magnetic_order": "none"}, "notes_on_the_results": {"notes": ["Without the coupling, neither edge is a threefold level that lies clear of the other bands, so no split-off energy is given."]}, "run_times": {"this_property": ["r²SCAN+SOC single point with band energies (10 atoms, 4×4×4 k-mesh, with a search for the band edges over many further k-points): 79 s on 16 vCPUs (AMD EPYC)."]}}